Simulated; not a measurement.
{"formula": "Mg2ZnTe3", "space_group": "Cc", "property": "point defect", "of": {"defect": "interstitial H"}, "method": {"name": "HSE06 supercell at one k-point, with the atoms held where r²SCAN+rVV10 left them after a search in PBEsol, and corrected for its size", "program": "VASP 6.6.1, with our DFT code for the band gap and the permittivities, and pydefect 0.10.1 for the correction", "known_error": "Hydrogen's levels were 0.09 eV from measured ones on average in eight semiconductors."}, "notes": ["Charges from +1 to −1 were calculated, in a supercell of 48 atoms whose images lie 11.8 Å apart. There, at one mean-value k-point, away from Γ, VASP relaxed eleven defect structures with PBEsol, and then, with r²SCAN+rVV10, the best at each charge that the defect held. A relaxation stops, often at its first step in the second functional, once it is predicted to gain under 4 meV more in the first or 8 meV in the second, and that gain is counted. One that runs out of steps may have up to 50 meV left. The size correction (after Kumagai and Oba) uses a static permittivity of 8.2.", "Only its likeliest places were calculated, so a lower one may have been missed. Only the nearest neighbours are listed, so longer bonds may be left out.", "The remaining notes are on the crystal's structure and ground state.", "The gap in r²SCAN+rVV10 is typically 20 to 30% too narrow, by our tests.", "With spin–orbit coupling a gap in r²SCAN+rVV10 is usually too narrow, so it needn't be nearer the real one than the gap without."], "caution": "Some of these results are doubtful; see the notes after them.", "values": {"host_band_gap_eV": 2.93, "stable_charges": [1, -1], "transition_levels": [{"charges": "+1/-1", "above_valence_band_eV": 1.27, "below_conduction_band_eV": 1.66}]}, "structure": {"cell": {"a": 7.737, "b": 13.444, "c": 7.714, "beta": 109.17}, "sites": [["Mg", "4a", 0, 0.0841, 0], ["Mg", "4a", 0.0006, 0.253, 0.5006], ["Zn", "4a", 0.0012, 0.4199, 0.0014], ["Te", "4a", 0.3633, 0.4159, 0.1189], ["Te", "4a", 0.3799, 0.2421, 0.6199], ["Te", "4a", 0.3824, 0.077, 0.1364]], "relaxed_in": "r²SCAN+rVV10", "starting_structure": "a calculated one from the Alexandria database"}, "ground_state": {"method": "r²SCAN+rVV10", "program": "our DFT code", "energy_above_hull_meV_per_atom": 14, "magnetic_order": "none"}, "notes_on_the_results": {"notes": ["VASP then ran HSE06 on four of the defect's structures and on the perfect cell, with the atoms held. Those are the states that were stable in r²SCAN or might become so, and the hybrid hasn't tested any other charge. The valence-band top is the perfect cell's highest level, moved by r²SCAN's step from its k-point to the true top, and the gap of 2.9 eV is HSE06's by our DFT code. These values leave out spin–orbit coupling, which narrows the ground state's gap by 0.25 eV.", "As the Fermi level rises through the gap, the defect's charge goes from +1 to −1. (+1/−1) lies 1.27 eV above the valence-band top and 1.66 eV below the conduction-band bottom. It takes more than one electron at once (negative U), and there the charge 0 lies 0.65 eV higher.", "Counting from the valence-band top, the study from r²SCAN+rVV10's energies, in the same gap, has (+1/−1) at 1.19 eV.", "At a charge of +1, it has 1 Te at 1.69 Å. At a charge of −1, it has 3 Mg at 2.01 to 2.04 Å.", "HSE06 often makes so wide a gap too narrow, by a few tenths of an eV or, in the widest, by over 2 eV, so levels may lie further from one edge or both than is given, and one just inside the true gap may be missed."]}, "run_times": {"this_property": ["Our DFT code, r²SCAN single point, 2 runs (12 atoms): 28 s (3×3×3 k-mesh) and 40 s (5×5×5 k-mesh) on 4 vCPUs.", "Our DFT code, r²SCAN single point with band energies, 3 runs (12 atoms): from 17 s (4×4×4 k-mesh, bands at 4 k-points) to 2.6 min (3×3×3 k-mesh, bands at 80 k-points) on 4 vCPUs, summing to 3.2 min.", "Our DFT code, HSE06 single point with band energies (12 atoms, 3×3×3 k-mesh, bands at 3 k-points): 75 s on 16 vCPUs (AMD EPYC).", "Our DFT code, r²SCAN DFPT Γ-point phonons, permittivity and Born charges with their ground state (12 atoms, 36 k-points, further k-points of its own for the field's response): 8.8 min on 4 vCPUs (Intel Xeon Platinum 8259CL).", "pydefect, finite-size charge corrections, 20 runs: 2 to 4 s each on 4 vCPUs, summing to 54 s.", "Its runs, timed or not, include those on the perfect crystal, and the semilocal search for the defect's structures."]}}